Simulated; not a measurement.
{"formula": "Mg6Al7", "space_group": "R-3m", "property": "relaxed structure and formation energy", "method": {"name": "r²SCAN", "program": "dft", "known_error": "On alloys and other crystals with few anions or none in our tests, it missed measured formation enthalpies by 0.05 eV per atom and volumes by 1.5% on average. Its competing phases and elements may have used one too. Put on one zero, their energies agreed within 0.13 meV per atom in nine of ten, but about one magnetic run in fifty ended in another state."}, "notes": ["A learned potential took the relaxation's first steps, and DFT finished it. No distortion of lower symmetry was looked for, except any that an order of spins or orbitals brings, so the crystal may be unstable against one.", "The hull is built from a list of measured and predicted phases of these elements, in the same method. Most of those were relaxed by a learned potential and then loosely by DFT, which in a few left the potential's cell as it was.", "The states at the Fermi level are averaged over about 0.1 eV.", "A label such as Mg1 counts that element's sites, in the structure's order.", "The formation energy is relative to hcp Mg and fcc Al.", "Our list of phases has no other structure of this formula, so none was compared."], "values": {"formation_energy_eV_per_atom": -0.011, "energy_above_hull_meV_per_atom": 4, "cohesive_energy_eV_per_atom": 2.73, "band_gap_eV": 0.0, "states_at_fermi_level_per_eV_per_atom": 0.37, "unenhanced_sommerfeld_coefficient_mJ_per_K2_per_mol_of_atoms": 0.88, "density_g_per_cm3": 2.24, "volume_Å3_per_atom": 19.07, "magnetic_order": "none", "dimensions_of_bonding": 3, "is_polar": false, "nearest_neighbours_Å": {"Al–Al": 2.68, "Mg–Mg": 2.85, "Mg–Al": 2.98}, "neighbours": {"Mg1": "6 Al (3 at 3.08 and 3 at 3.12 Å) and 9 Mg (3 at 3.12, 3 at 3.42 and 3 at 3.44 Å)", "Mg2": "4 Mg (1 at 3.02 and 3 at 3.25 Å) and 12 Al (3 at 3.10, 3 at 3.15 and 6 at 3.23 Å)", "Mg3": "8 Mg (2 at 2.85 to 3.02 and 6 at 3.42 to 3.44 Å) and 6 Al at 2.98 Å", "Al1": "6 Al at 2.73 Å and 6 Mg at 3.15 Å [icosahedron]", "Al2": "5 Al (2 at 2.68, 2 at 2.72 and 1 at 2.73 Å) and 7 Mg at 2.98 to 3.23 Å [icosahedron]"}, "lowest_mixture_of_other_formulas": [{"formula": "MgAl2", "space_group": "P6_3/mmc", "share_of_atoms": 0.519, "formation_energy_eV_per_atom": -0.012, "structure_is_from": "the Materials Project"}, {"formula": "Mg3Al2", "space_group": "P4_132", "share_of_atoms": 0.481, "formation_energy_eV_per_atom": -0.018, "structure_is_from": "OQMD"}], "energy_above_that_mixture_meV_per_atom": 4}, "structure": {"cell": {"a": 5.403, "c": 29.415}, "sites": [["Mg", "6c", 0, 0, 0.1656], ["Mg", "6c", 0, 0, 0.3488], ["Mg", "6c", 0, 0, 0.4515], ["Al", "3a", 0, 0, 0], ["Al", "18h", 0.1653, 0.8347, 0.7424]], "relaxed_in": "r²SCAN", "before_relaxation": {"source": "a calculated one from the Alexandria database", "space_group": "R-3m", "cell": {"a": 5.417, "c": 30.026}, "sites": [["Mg", "6c", 0, 0, 0.1653], ["Mg", "6c", 0, 0, 0.3483], ["Mg", "6c", 0, 0, 0.4523], ["Al", "3a", 0, 0, 0], ["Al", "18h", 0.1658, 0.8342, 0.7429]]}}, "notes_on_the_results": {"notes": ["The relaxed crystal is itself among the listed phases, one from Alexandria.", "No moments survive from a start with parallel spins."]}, "run_times": {"relaxation_and_ground_state": ["The learned potential PET-MAD, first guess at the structure, which DFT may not use (13 atoms): 13 s on 4 vCPUs (AMD EPYC).", "r²SCAN single point, 4 runs (13 atoms): from 9 s (49 k-points, spin-polarised) to 16 s (196 k-points, spin-polarised, light settings) on 4 vCPUs (AMD EPYC), summing to 48 s.", "r²SCAN relaxation, 2 runs (13 atoms): 7 s (196 k-points, 5 steps) and 7 s (400 k-points, 4 steps) on 16 vCPUs.", "r²SCAN single point with band energies (13 atoms, 242 k-points, bands at 98 k-points): 7 s on 16 vCPUs (AMD EPYC).", "Together these used 9.7 vCPU-minutes."]}}